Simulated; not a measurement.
{"formula": "Fe2Pt8Zn", "space_group": "C2/m", "property": "plasma frequency and Fermi velocity", "method": {"name": "r²SCAN", "program": "The DFT code and BoltzTraP2 26.3.1", "known_error": "In our tests on 28 metals, its plasma frequencies missed the measured ones by 13% in the median and were mostly too high, most of all in the magnets Fe and FeSn, at 1.7 and 2.6 times the measured."}, "notes": ["BoltzTraP2 interpolated the bands from 2740 irreducible k-points. The sums over the Fermi surface are at 300 K, without spin–orbit coupling. The plasma frequency is Drude's, unscreened. All electrons are taken to have one mean free path λ, which isn't calculated. Correlations that make electrons heavier are left out.", "These are the figures of the magnetic order that is given, and can change much with that order.", "The remaining notes are on the crystal's structure and ground state.", "r²SCAN puts the magnetic metals Cr, Fe and Co too low in energy beside many of their compounds, so one that has been made can seem unstable, most of all where that element is among its competing phases.", "r²SCAN can give a metal moments that are too large, or that the real one lacks, and can choose the wrong order."], "structure": {"cell": {"a": 13.86, "b": 3.927, "c": 6.182, "beta": 105.85}, "sites": [["Fe", "4i", 0.2742, 0, 0.3513], ["Pt", "4i", 0.0992, 0, 0.46], ["Pt", "4i", 0.1803, 0, 0.9192], ["Pt", "4i", 0.357, 0, 0.8004], ["Pt", "4i", 0.4537, 0, 0.2731], ["Zn", "2a", 0, 0, 0]], "relaxed_in": "r²SCAN", "starting_structure": "a calculated one from the Alexandria database"}, "values": {"plasma_frequency_eV": 3.53, "rms_fermi_velocity_1e5_m_per_s": 3.3, "resistivity_times_mean_free_path_1e-16_ohm_m2": 15.8, "lowest_plasma_frequency_eV": 3.37, "highest_plasma_frequency_eV": 3.61, "resistivity_times_mean_free_path_along_best_axis_1e-16_ohm_m2": 13.6, "resistivity_times_mean_free_path_along_worst_axis_1e-16_ohm_m2": 18.4, "spin_polarisation_of_current_percent": 39}, "ground_state": {"method": "r²SCAN", "program": "dft", "energy_above_hull_meV_per_atom": 55, "magnetic_order": "ferromagnetic"}, "notes_on_the_results": {"notes": ["The plasma frequency is 3.61 eV along b, 3.60 at 18° from c and 3.37 at 18° from the normal to the bc plane, with a root mean square of 3.53.", "The resistivity times λ is 13.6 × 10⁻¹⁶ Ω m² along b, 16.1 at 23° from [10−1] and 18.4 at 20° from [101], with a harmonic mean of 15.8.", "The mean plasma frequency is 2.94 eV for the majority spin and 1.96 eV for the minority spin, which add in squares. In these sums the two spins have 0.22 and 0.42 states per eV and atom, with root-mean-square velocities of 4.67 and 2.26 × 10⁵ m/s. With one relaxation time, the current's spin polarisation is 39%, in favour of the majority spin."]}, "run_times": {"this_property": ["r²SCAN single point with band energies, 15 runs (11 atoms, 640 k-points, spin-polarised): from 27 s (bands at 316 k-points) to 57 s (bands at 315 k-points) on 16 vCPUs (AMD EPYC), summing to 9.6 min.", "BoltzTraP2, band interpolation and Boltzmann transport, 4 runs (11 atoms): from 8 s (16 bands, 128 irreducible k-points) to 51 s (16 bands, 2,740 irreducible k-points) on 4 vCPUs (AMD EPYC), summing to 88 s.", "Together these used 2.6 vCPU-hours."]}}